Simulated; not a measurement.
{"formula": "ErPuI6", "space_group": "R-3", "property": "magnetic ground state among collinear orders", "method": {"name": "r²SCAN+rVV10", "program": "our DFT code", "known_error": "On compounds of Ce, Yb and the actinides in our tests, it told rightly whether a magnet has a net moment or is an antiferromagnet in 29 of 41, and gave moments to 30 of 43 that have no magnetic order."}, "notes": ["The moments are spins alone, and a site's is that within a sphere whose radius is about 0.4 of its atom's shortest bond.", "Er is calculated as trivalent, with its 4f electrons held in the core, so their moment and levels are left out. Its PAW file is pslibrary's, regenerated with an added f projector that was set by agreement with VASP.", "A partly filled 5f shell has several states in r²SCAN, and a calculation can end in one that is up to 0.1 eV per atom above the lowest, with another gap and another ranking of the magnetic orders.", "The moments on plutonium are the spins alone, without the orbital moment, which opposes the spin and is usually as large or larger. The real moments on plutonium, and their order, may be quite different, or they may vanish. With five 5f electrons plutonium's real moment is about 1 μB at most, and with six it is zero, so a larger spin here doesn't mean a larger real moment.", "r²SCAN puts the filled 5f levels of plutonium too high and the empty ones too low, so the real gap may be much wider than r²SCAN's, as it was by 1.5 to 2 eV in our tests of three dioxides.", "The ground state leaves out spin–orbit coupling, which may narrow its gap."], "caution": "Some of these results are doubtful; see the notes after them.", "values": {"magnetic_order_without_4f_moments": "antiferromagnetic", "kind_of_order_is_decided_in_this_method": false, "net_moment_without_4f_moments_μB_per_formula_unit": 0.0, "site_moments_without_4f_moments_μB": {"Pu": [4.93, -4.93]}, "list_of_orders_from_another_structure_or_filling": [{"order": "the ground state's order (spins opposed in 2/3 of the Pu–Pu pairs at 7.40 Å and 1/3 at 8.20 Å)", "energy_meV_per_magnetic_atom": -24}, {"order": "spins opposed in 2/3 of the Pu–Pu pairs at 7.40 Å and half at 8.20 Å", "energy_meV_per_magnetic_atom": -24}, {"order": "spins opposed in 2/3 of the Pu–Pu pairs at 7.40 Å and 2/3 at 8.20 Å", "energy_meV_per_magnetic_atom": -22}, {"order": "spins opposed in 1/3 of the Pu–Pu pairs at 7.40 Å and 1/6 at 8.20 Å", "energy_meV_per_magnetic_atom": -3.0}, {"order": "parallel spins", "energy_meV_per_magnetic_atom": 0}]}, "structure": {"cell": {"a": 7.443, "c": 20.691}, "sites": [["Er", "3a", 0, 0, 0], ["Pu", "3b", 0, 0, 0.5], ["I", "18f", 0.0075, 0.3299, 0.7485]], "relaxed_in": "r²SCAN+rVV10", "starting_structure": "a calculated one from the Alexandria database"}, "ground_state": {"method": "r²SCAN+rVV10", "program": "our DFT code", "energy_above_hull_meV_per_atom": 58}, "notes_on_the_results": {"notes": ["By their coarse meshes of k-points, the list's energies can be several meV off.", "The magnetic order is undecided, since the lowest states are too close to rank with confidence. One of them has a net moment of 5.0 μB per formula unit, and the values are for another. Spins are opposed in 2/3 of the Pu–Pu pairs at 7.44 Å and in 1/3 at 8.13 Å. The spins form alternating (101) layers, 6.2 Å apart.", "This is the lowest state found from six collinear starts. The list's distances and energies, per Pu, are from rougher runs with fewer k-points, on the structure to which parallel spins first relaxed. With the two compared states relaxed and with the full k-points, this state lies 0.3 meV per Pu below parallel spins. The list leaves out further states, from +259 up.", "Parallel spins gain 30 meV per Pu by a distortion that changes the crystal's symmetry, to which an opposed order led, and the comparison allows for that. Much of that gain may come from another filling of the f orbitals, and not from the atoms' moves.", "In its magnetic order, a distortion strains the crystal by up to 0.4%, which is averaged out in the structure that is given.", "The list is from before parallel spins gained 30 meV per Pu, so its differences hold much of that gain, and aren't couplings of the spins.", "It has no run with spin–orbit coupling, since our DFT code can't add it with our PAW files that hold 4f electrons in the core, and we didn't run VASP with it on such a magnet."]}}